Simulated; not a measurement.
{"formula": "Sc3Cu2Cd", "space_group": "P4/mmm", "property": "orbital make-up of the electronic states", "method": {"name": "r²SCAN, with Löwdin's projections of the states", "program": "our DFT code", "known_error": "In our tests on 61 crystals, our DFT code and VASP agreed within 0.05 eV on a centre and 1 point on a share nine times in ten, but another choice of orbitals often changes a share by 10 to 60% of itself, and typically moves a centre by 0.1 eV, or by 0.3 for an early metal's d and 0.7 for a metal's p."}, "notes": ["Our DFT code projects the states on free atoms' orbitals, made orthogonal by Löwdin's method, and our own script averages over energy, so counts and shares are approximate.", "A shell's centre is the mean energy of the middle 80% of its filled states, over all its element's atoms, and its marks are the means around their 10% and 90% points. Its count includes its share of the bonds, so a formally empty shell has one too.", "In our tests against measurement (in arXiv:1505.05245 and arXiv:2007.11150), r²SCAN put the d states of Zn and Cd 1.6 to 3.2 eV too high.", "Energies are from the Fermi level, and states are counted down to −12 eV, or −17 for Sc 3d and Cd 4d. A shell may have gaps between its marks, so its centre is a mean and needn't be a level. Weight in a distant band can pull a mark far out, and the centre too.", "Densities of states are of both spins, and are converged to about 5%, except beside narrow peaks and in dips. Those at the Fermi level are averaged over about 0.1 eV, so beside a steep edge they take in its tail.", "The rest of the states lies in shells that aren't named, such as most elements' outer s, or in no orbital, as between the atoms. Most metals' empty p shells aren't projected on, so their neighbours' counts and shares take in part of that weight.", "The d shell of Sc is wide enough to take in part of the neighbours' states, so its weight in the filled states and at the Fermi level can be too high."], "values": {"filled_shells": {"Sc 3d": {"electrons_per_atom": 2.0, "centre_eV": -1.76, "lower_mark_eV": -4.1, "upper_mark_eV": -0.3}, "Cu 3d": {"electrons_per_atom": 9.7, "centre_eV": -3.38, "lower_mark_eV": -3.8, "upper_mark_eV": -2.8}, "Cd 4d": {"electrons_per_atom": 9.9, "centre_eV": -8.98, "lower_mark_eV": -9.2, "upper_mark_eV": -8.7}}, "states_at_the_fermi_level_per_eV_per_atom": 0.64, "mean_states_per_eV_per_atom_in_ranges_from_the_fermi_level": {"−1.5 to 0 eV": 0.64, "−0.3 to 0 eV": 0.58, "0 to 0.3 eV": 0.72, "0 to 1.5 eV": 0.96}, "shares_at_the_fermi_level_percent": {"Sc 3d": 67, "Cu 3d": 6, "the rest": 27}, "states_at_the_fermi_level_per_eV_per_atom_of_its_element": {"Sc 3d": 0.85, "Cu 3d": 0.11, "Cd 4d": 0.014}}, "structure": {"cell": {"a": 3.27, "c": 10.414}, "sites": [["Sc", "1a", 0, 0, 0], ["Sc", "2g", 0, 0, 0.3054], ["Cu", "2h", 0.5, 0.5, 0.1558], ["Cd", "1d", 0.5, 0.5, 0.5]], "relaxed_in": "r²SCAN", "starting_structure": "a calculated one from the Alexandria database"}, "ground_state": {"method": "r²SCAN", "program": "our DFT code", "energy_above_hull_meV_per_atom": 2, "magnetic_order": "none"}, "notes_on_the_results": {"notes": ["Within 1.5 eV of the Fermi level the density of states, per eV and atom and averaged over about 0.1 eV, is highest (1.58) at +0.55 eV. It stays above half of that from +0.28 to +0.72 eV. Within 1.5 eV of the Fermi level it is lowest (0.41) at the lower end of that range."]}, "run_times": {"this_property": ["Our DFT code, r²SCAN single point with density of states (6 atoms, 484 k-points, 2,800-point k-mesh for the density of states): 38 s on 4 vCPUs (Intel Xeon)."]}}